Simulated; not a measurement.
{"formula": "Ti4NbRh3", "space_group": "P4/mmm", "property": "relaxed structure and formation energy", "method": {"name": "r²SCAN", "program": "dft", "known_error": "On alloys and other crystals with few anions or none in our tests, it missed measured formation enthalpies by 0.05 eV per atom and volumes by 1.5% on average. Its competing phases and elements may have used any of our builds. Put on one zero, their energies agreed within 0.13 meV per atom in nine of ten, but about one magnetic run in fifty ended in another state."}, "notes": ["A learned potential took the relaxation's first steps, and DFT finished it. No distortion of lower symmetry was looked for, except any that an order of spins or orbitals brings, so the crystal may be unstable against one.", "The hull is built from a list of measured and predicted phases of these elements, in the same method. Most of those were relaxed by a learned potential and then loosely by DFT, which in a few left the potential's cell as it was.", "In our tests the cohesive energies of 22 transition metals missed by 0.4 eV per atom on average, and a compound carries its elements' errors in proportion.", "The states at the Fermi level are averaged over about 0.1 eV.", "A label such as Ti1 counts that element's sites, in the structure's order.", "The formation energy is relative to ω-Ti (lower in r²SCAN than its usual form), bcc Nb and fcc Rh.", "Our list of phases has no other structure of this formula, so none was compared."], "caution": "Some of these results are doubtful; see the notes after them.", "values": {"formation_energy_eV_per_atom": -0.623, "energy_above_hull_meV_per_atom": 48, "cohesive_energy_eV_per_atom": 5.81, "band_gap_eV": 0.0, "states_at_fermi_level_per_eV_per_atom": 0.96, "unenhanced_sommerfeld_coefficient_mJ_per_K2_per_mol_of_atoms": 2.27, "density_g_per_cm3": 8.02, "volume_Å3_per_atom": 15.35, "magnetic_order": "none", "dimensions_of_bonding": 3, "is_polar": false, "nearest_neighbours_Å": {"Ti–Rh": 2.65, "Ti–Nb": 2.77}, "neighbours": {"Ti1": "4 Rh at 2.74 Å, 4 Nb at 2.77 Å and 6 Ti (1 at 3.06, 4 at 3.14 and 1 at 3.32 Å)", "Ti2": "8 Rh (4 at 2.65 and 4 at 2.69 Å) and 6 Ti (1 at 3.04, 1 at 3.06 and 4 at 3.14 Å)", "Nb": "8 Ti at 2.77 Å, 4 Nb at 3.14 Å and 2 Rh at 3.27 Å", "Rh1": "8 Ti at 2.69 Å and 6 Rh (2 at 2.97 and 4 at 3.14 Å)", "Rh2": "8 Ti (4 at 2.65 and 4 at 2.74 Å), 5 Rh (1 at 2.97 and 4 at 3.14 Å) and 1 Nb at 3.27 Å"}, "lowest_mixture_of_other_formulas": [{"formula": "Ti6NbRh5", "space_group": "Immm", "share_of_atoms": 0.7, "formation_energy_eV_per_atom": -0.727, "structure_is_from": "Alexandria"}, {"formula": "Ti2Rh", "space_group": "I4/mmm", "share_of_atoms": 0.225, "formation_energy_eV_per_atom": -0.667, "structure_is_from": "the Materials Project"}, {"formula": "Nb8Rh", "space_group": "I4/mmm", "share_of_atoms": 0.075, "formation_energy_eV_per_atom": -0.157, "structure_is_from": "OQMD"}], "energy_above_that_mixture_meV_per_atom": 48}, "structure": {"cell": {"a": 3.135, "c": 12.49}, "sites": [["Ti", "2g", 0, 0, 0.1331], ["Ti", "2g", 0, 0, 0.3784], ["Nb", "1c", 0.5, 0.5, 0], ["Rh", "1d", 0.5, 0.5, 0.5], ["Rh", "2h", 0.5, 0.5, 0.2619]], "relaxed_in": "r²SCAN", "before_relaxation": {"source": "a calculated one from the Alexandria database", "space_group": "P4/mmm", "cell": {"a": 3.158, "c": 12.495}, "sites": [["Ti", "2g", 0, 0, 0.132], ["Ti", "2g", 0, 0, 0.3778], ["Nb", "1c", 0.5, 0.5, 0], ["Rh", "1d", 0.5, 0.5, 0.5], ["Rh", "2h", 0.5, 0.5, 0.2608]]}}, "notes_on_the_results": {"notes": ["In a separate calculation of its elastic constants at 0 K, a strain lowered the structure's energy, so it came out mechanically unstable. These values are for it undistorted.", "No lower state came from starting with parallel or opposed spins."]}, "run_times": {"relaxation_and_ground_state": ["The learned potential PET-MAD, first guess at the structure, which DFT may not use (8 atoms): 12 s on 4 vCPUs (AMD EPYC).", "r²SCAN single point, 19 runs: from 8 s (8 atoms, 256 k-points, light settings) to 36 s (16 atoms, 128 k-points, spin-polarised, light settings) on 4 vCPUs (AMD EPYC), summing to 5.7 min.", "r²SCAN single point (16 atoms, 128 k-points, spin-polarised, light settings): 14 s on 16 vCPUs (AMD EPYC).", "r²SCAN relaxation (8 atoms, 288 k-points, 7 steps): 25 s on 4 vCPUs (AMD EPYC).", "r²SCAN single point with band energies (8 atoms, 392 k-points, bands at 198 k-points): 26 s on 4 vCPUs (AMD EPYC).", "Together these used 31 vCPU-minutes."]}}